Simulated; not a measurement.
{"formula": "FeSiP3O11", "space_group": "R-3c", "property": "dielectric response", "method": {"name": "r²SCAN+U (U = 2.5 eV on Fe) finite displacements for the vibrations and the Born charges, by forces and Berry phases, and HSE06 perturbation theory for the electronic permittivity, at 0 K, in its magnetic order", "program": "dft", "known_error": "In our tests of this method on magnetic insulators in which HSE06 gave a value, most of them with a U, the electronic permittivity was typically 5% from the measured one (12 crystals, whose mean errors reached 10%), and the static one typically 7% (15, many measured at room temperature, whose mean errors reached 21%)."}, "notes": ["Perturbation theory here doesn't take r²SCAN with spin, so the electronic permittivity is HSE06's, on the same structure.", "The indices and the reflectance, at normal incidence, hold well below the gap and above the vibrations, and the polarisability is by Clausius and Mossotti's relation. A single permittivity is a mean over directions, and the single index and the reflectance follow from the mean electronic permittivity. The principal indices are listed lowest first, and the birefringence is their spread.", "Tensors have x along a and y in the plane of a and b, and a Born tensor is that of the atom at its site's listed position, with a row for each direction of the field. An element's sites are numbered in the structure's order.", "The listed frequencies are harmonic, at Γ and transverse, with each degenerate set given once. Stability away from Γ wasn't calculated.", "The remaining notes are on the crystal's structure and ground state.", "In our tests on oxides, the gap in r²SCAN with a U missed measured ones by 0.5 eV on average, and was about as often too wide as too narrow.", "r²SCAN+U can choose the wrong magnetic order, or give one to a crystal that really has none."], "structure": {"cell": {"a": 8.326, "c": 39.23}, "sites": [["Fe", "12c", 0, 0, 0.158], ["Si", "12c", 0, 0, 0.0402], ["P", "36f", 0.0005, 0.2945, 0.2133], ["O", "6b", 0, 0, 0], ["O", "18e", 0.2101, 0, 0.25], ["O", "36f", 0.0434, 0.2016, 0.5534], ["O", "36f", 0.0771, 0.2199, 0.8719], ["O", "36f", 0.0898, 0.2256, 0.1887]], "relaxed_in": "r²SCAN+U (U = 2.5 eV on Fe)", "starting_structure": "a measured one from the Crystallography Open Database"}, "values": {"static_permittivity": 6.35, "electronic_permittivity": 2.72, "ionic_permittivity": 3.63, "refractive_index": 1.65, "principal_refractive_indices": [1.646, 1.646, 1.653], "birefringence": 0.008, "reflectance_below_the_gap": 0.06, "electronic_polarisability_Å3_per_formula_unit": 17.1, "static_permittivity_tensor": [[6.21, 0, 0], [0, 6.21, 0], [0, 0, 6.62]], "electronic_permittivity_tensor": [[2.71, 0, 0], [0, 2.71, 0], [0, 0, 2.73]], "born_charges_e": [{"site": "Fe", "mean": 3.9, "tensor": [[3.96, -0.56, 0], [0.56, 3.96, 0], [0, 0, 3.78]]}, {"site": "Si", "mean": 3.56, "tensor": [[3.74, 0.34, 0], [-0.34, 3.74, 0], [0, 0, 3.21]]}, {"site": "P", "mean": 3.96, "tensor": [[4.02, 0.49, 0.02], [-0.55, 3.53, 0.78], [0.34, -0.16, 4.34]]}, {"site": "O1", "mean": -1.71, "tensor": [[-1.19, -0.05, 0], [0.05, -1.19, 0], [0, 0, -2.75]]}, {"site": "O2", "mean": -1.87, "tensor": [[-1.13, 0, 0], [0, -0.96, 0.2], [0, 0.06, -3.53]]}, {"site": "O3", "mean": -1.76, "tensor": [[-1.81, 0.91, -0.07], [1.01, -2.3, -0.07], [0.09, -0.18, -1.17]]}, {"site": "O4", "mean": -1.75, "tensor": [[-1.35, 0.67, 0.36], [0.78, -2.41, -0.62], [0.4, -0.8, -1.49]]}, {"site": "O5", "mean": -1.72, "tensor": [[-1.59, 0.39, 0.54], [0.57, -1.78, -0.9], [0.53, -0.63, -1.79]]}], "infrared_active_frequencies_cm-1": [53, 78, 128, 141, 173, 184, 189, 199, 211, 212, 226, 243, 251, 274, 285, 298, 325, 333, 336, 359, 394, 414, 425, 428, 433, 437, 495, 504, 529, 582, 584, 599, 670, 701, 769, 824, 938, 958, 1054, 1056, 1073, 1091, 1104, 1145, 1187, 1189, 1288, 1306], "permittivity_that_each_adds": [0.0, 0.03, 0.02, 0.04, 0.0, 0.01, 0.0, 0.1, 0.09, 0.01, 0.1, 0.02, 0.11, 0.83, 0.0, 0.28, 0.02, 0.04, 0.03, 0.05, 0.21, 0.06, 0.01, 0.13, 0.19, 0.09, 0.19, 0.01, 0.0, 0.01, 0.05, 0.03, 0.0, 0.01, 0.0, 0.07, 0.01, 0.24, 0.14, 0.09, 0.03, 0.02, 0.02, 0.0, 0.19, 0.01, 0.02, 0.01], "other_optical_frequencies_cm-1": [78, 117, 126, 131, 132, 135, 153, 160, 172, 174, 176, 178, 190, 211, 212, 228, 235, 240, 245, 255, 256, 258, 267, 286, 297, 311, 327, 337, 337, 346, 355, 377, 398, 401, 407, 426, 439, 452, 454, 462, 498, 503, 513, 530, 530, 560, 561, 564, 577, 584, 603, 610, 680, 708, 767, 768, 795, 796, 821, 824, 939, 1041, 1056, 1060, 1092, 1097, 1119, 1138, 1147, 1151, 1179, 1181, 1185, 1185, 1202, 1220, 1295, 1325], "highest_polar_longitudinal_frequency_cm-1": 1331}, "ground_state": {"method": "r²SCAN+U", "program": "dft", "energy_above_hull_meV_per_atom": 0, "magnetic_order": "antiferromagnetic"}, "notes_on_the_results": {"notes": ["Of the 3.63 that the ions add to the mean permittivity, 0.83 comes from the vibration at 274 cm⁻¹ (kinetic energy 52% O and 41% Fe). The lowest vibration that adds 0.1 or more is at 226 cm⁻¹ (51% Fe and 45% O), and adds 0.10. The polar vibrations' mean frequency, weighted by what each adds and taken over inverse squares, is 340 cm⁻¹. That leaves out those under 184 cm⁻¹, which together add only 0.10.", "The lowest optical vibration's kinetic energy is 61% O, 19% P and 19% Fe, and the highest one's 75% O, 14% Si and 11% P.", "The structure's symmetry forbids piezoelectricity.", "For comparison, the crystal was relaxed again and calculated wholly in PBEsol, with a U of 3.5 eV on Fe. Its volume there is 1.0% larger. That gives a mean electronic permittivity of 3.08 and a static one of 7.19, with the lowest vibration at 47 cm⁻¹. That relaxation, and any run in PBEsol with phonons or Berry phases, count in this record's times, but not in its values."]}, "run_times": {"this_property": ["r²SCAN+U finite-difference Γ-point phonons with their ground state (64 atoms, 16 k-points, spin-polarised): 77 min on 16 vCPUs (AMD EPYC).", "r²SCAN+U single point with Berry-phase polarisation, 33 runs (64 atoms, 3×3×3 k-mesh, spin-polarised): 4.3 to 11 min each on 16 vCPUs (AMD EPYC), summing to 4.7 h.", "HSE06 single point (64 atoms, 4 k-points, spin-polarised): 56 s on 16 vCPUs (AMD EPYC).", "HSE06 DFPT permittivity and Born charges with their ground state (64 atoms, 4 k-points, spin-polarised): 20 min on 32 vCPUs (AMD EPYC).", "PBEsol+U single point, 2 runs (64 atoms, spin-polarised): 26 s (16 k-points) and 37 s (49 k-points) on 16 vCPUs (AMD EPYC).", "PBEsol+U relaxation (64 atoms, 16 k-points, spin-polarised, 6 steps): 27 s on 16 vCPUs (AMD EPYC).", "PBEsol+U single point with band energies, 2 runs (64 atoms, 49 k-points, spin-polarised): 46 s (bands at 8 k-points) and 76 s (bands at 27 k-points) on 16 vCPUs (AMD EPYC).", "PBEsol+U DFPT Γ-point phonons, permittivity and Born charges with their ground state (64 atoms, 25 k-points, 36-point k-mesh for the field's response in a reduced basis, spin-polarised): 96 min on 32 vCPUs (AMD EPYC).", "Together these used 159 vCPU-hours."]}}